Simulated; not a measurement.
{"formula": "Ba2Ca", "space_group": "R-3m", "property": "plasma frequency and Fermi velocity", "method": {"name": "r²SCAN", "program": "The DFT code and BoltzTraP2 26.3.1", "known_error": "In our tests on 28 metals, its plasma frequencies missed the measured ones by 13% in the median and were mostly too high, most of all in the magnets Fe and FeSn, at 1.7 and 2.6 times the measured."}, "notes": ["BoltzTraP2 interpolated the bands from 1008 irreducible k-points. The sums over the Fermi surface are at 300 K, without spin–orbit coupling. The plasma frequency is Drude's, unscreened. All electrons are taken to have one mean free path λ, which isn't calculated. Correlations that make electrons heavier are left out.", "These are the figures of the magnetic order that is given, and can change much with that order."], "caution": "The crystal's structure or ground state is in some doubt; see the notes after the results.", "structure": {"cell": {"a": 4.382, "c": 31.86}, "sites": [["Ba", "6c", 0, 0, 0.2282], ["Ca", "3a", 0, 0, 0]], "relaxed_in": "r²SCAN", "starting_structure": "a calculated one from the Open Quantum Materials Database"}, "values": {"plasma_frequency_eV": 1.3, "rms_fermi_velocity_1e5_m_per_s": 2.47, "resistivity_times_mean_free_path_1e-16_ohm_m2": 77.1, "lowest_plasma_frequency_eV": 1.09, "highest_plasma_frequency_eV": 1.39, "resistivity_times_mean_free_path_along_best_axis_1e-16_ohm_m2": 65.4, "resistivity_times_mean_free_path_along_worst_axis_1e-16_ohm_m2": 120}, "ground_state": {"method": "r²SCAN", "program": "dft", "energy_above_hull_meV_per_atom": 15, "magnetic_order": "antiferromagnetic"}, "notes_on_the_results": {"notes": ["The plasma frequency is 1.39 eV in the ab plane and 1.09 along c, with a root mean square of 1.30. On their own k-mesh, these sums have 0.62 states per eV and atom at the Fermi level.", "The resistivity times λ is 65.4 × 10⁻¹⁶ Ω m² in the ab plane and 120 along c, with a harmonic mean of 77.1.", "The remaining notes are on the crystal's structure and ground state.", "DFT often gives a metal weak moments that the real one lacks, so this one's may not be real."]}, "run_times": {"this_property": ["r²SCAN single point with band energies, 7 runs (3 atoms, 1,350 k-points, spin-polarised): from 22 s to 42 s (both of those: bands at 320 k-points) on 16 vCPUs, summing to 3.5 min.", "BoltzTraP2, band interpolation and Boltzmann transport, 4 runs (3 atoms): from 4 s (8 bands, 60 irreducible k-points) to 8 s (10 bands, 1,008 irreducible k-points) on 4 vCPUs (AMD EPYC), summing to 22 s.", "Together these used 58 vCPU-minutes."]}}